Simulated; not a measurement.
{"series": "OH on the dangling bonds in a stack of Al₂O₃ on In-terminated InAs(001)", "what_changes": "the site", "about": "These values are gathered from the members' own records, and the series may have further members that aren't given here. A pair of members is compared in the methods that have both. The methods disagree on it if two put it in opposite orders, each by more than any stated margin, and it's otherwise too close to tell if one is within that margin. Signs are counted likewise. A percentage is null where the mean size is within the margin. Agreement between methods doesn't show that they're right.", "quantities": [{"quantity": "the binding energy against the free atoms or radicals, in eV, with the Fermi level at mid-gap in InAs", "methods_and_checks": ["Plane-wave PAW DFT, with waves that fade out about a cutoff of 510 eV and end at 561, the one k-point (¼, ¼, ¼) and 0.01 eV of Gaussian smearing. The meta-GGA r²SCAN and the screened hybrid HSE06 each relaxed all the atoms, at a fixed lattice. The learned potential PET-MAD proposed the forms. Each defect is in its lowest held charge, and a group such as OH is whole unless a note says otherwise. A layer's band edges are calculated apart, in the same functional on a k-mesh, and lined up by the potential at its inner atoms. They are the bulk material's, and lack a thin layer's confinement, though a monolayer's are those of the lone sheet. A crystal's have r²SCAN's shift from spin–orbit coupling, which nothing else has, and a glass's lie in the tails of its bands. Against 10 measured activation energies of H₂'s reaction with dangling bonds and of the H's loss, with zero-point terms, HSE06 was 0.35 eV off on average (16% of their size). That missed our marks, but beat predicting no change between like cases. The others' mean misses were: HISS 0.36 eV (17%), r²SCAN 0.39 eV (18%). At the Si and Ge of a channel, its barriers counted from H₂ in the gas were on average 0.33 eV too low (21%), and its energies to free an H atom 0.48 eV too high (18%). Some of the measured barriers count from H₂ dissolved in the oxide, which could move that first error by 0.1 eV (6%) either way. Those are all in Si, SiGe, SiC or SiO₂, and no other material's, passivant's or step's energy was checked. r²SCAN's anharmonic X–H stretches were on average 2.6% from 12 measured ones, some of them on free surfaces. That failed our check, as it did no better between like cases than predicting no change. Against 10 measured levels of dangling bonds at Si and SiC under SiO₂, HSE06 was 0.58 eV off on average (28% of the gap). That failed our check, as it did no better between like cases than predicting no change. On Si its +1/0 levels were on average 0.31 eV too low (28%), and its 0/−1 levels 0.13 eV too high (12%). On SiC those of a C adatom over a second-layer C, which may not be the measured centre, were 2.01 eV too high (62%). Against 46 measured levels of main-group defects in bulk crystals, placed in the middle of such stacks' channels, HSE06 gave a value for 43, and was 0.13 eV off on average (7% of the gap). That missed our marks, but beat predicting no change between like cases. Against 24 measured levels of transition metals placed likewise, HSE06 was 0.18 eV off on average (13% of the gap). That passed our check. Against 9 measured levels in insulators, which are less surely assigned, HSE06 gave a value for 7, and was 0.54 eV off on average (8% of the insulator's calculated gap), mostly too low. That missed our marks, but beat predicting no change between like cases. Against 36 measured valence offsets at insulators, HSE06 was 0.73 eV off on average (36% of their size), mostly too low. That missed our marks, but beat predicting no change between like cases. HSE06's isotropic hyperfine couplings were a median of 22% from 9 measured ones. That missed our marks, but beat predicting no change between like cases. For Al₂O₃ on In-terminated InAs(001), the HSE06 barrier for holes from InAs into amorphous Al₂O₃, as a mean over its interfaces, is 0.59 eV (22%) under the median of 2 laboratories' measurements. For Al₂O₃ on In-terminated InAs(001), the HSE06 barrier for electrons from the valence edge of InAs into amorphous Al₂O₃, as a mean over its interfaces, is 0.10 eV (3%) under the median of 2 laboratories' measurements. "], "members": [{"member": "a dangling bond on In, backed by two As and one O, at H112, 0.5 Å into the InAs from interface 2, the lower cation-terminated (001) face of InAs under Al₂O₃", "note": "At mid-gap HSE06 has the charge +1 when bare, and 0 with the passivant. The stack was built round an H atom at this site, so a larger passivant may have less room than one that was there as the insulator grew. In HSE06 the passivant isn't only a cap, as it also bonds to other atoms: in charge 0, Al182. Such a charge's energies aren't those of one bond. Bare: In r²SCAN charge +1 lies 0.58 eV lower, by its relaxation alone, once the defect has moved to a site nearby, which isn't counted here.", "HSE06": 3.03, "HISS": 3.32, "r²SCAN": 3.25}, {"member": "a dangling bond on In, backed by two As and two O, at H100, 1.0 Å into the InAs from interface 1, the upper cation-terminated (001) face of InAs under Al₂O₃", "note": "At mid-gap HSE06 has the charge +1 when bare, and 0 with the passivant. The stack was built round an H atom at this site, so a larger passivant may have less room than one that was there as the insulator grew. In HSE06 the passivant isn't only a cap, as it also bonds to other atoms: in charge 0, Al200. Such a charge's energies aren't those of one bond.", "HSE06": 1.83, "HISS": 1.92}], "agreement": {"margin": 0.05, "all methods": {"on_each_member's_sign": {"agree": 2, "disagree": 0}, "on_each_pair's_order": {"agree": 1, "disagree": 0}}, "HISS against HSE06": {"on_each_member's_sign": {"agree": 2, "disagree": 0}, "on_each_pair's_order": {"agree": 1, "disagree": 0}, "mean_difference": 0.19, "mean_absolute_difference_as_percent_of_the_mean_size": 7.8, "mean_absolute_difference_in_changes_between_members_as_percent_of_their_mean_size": 16.7}}}, {"quantity": "the energy that passivation takes up, in eV, with atoms exchanged with their elements and the Fermi level at mid-gap in InAs", "methods_and_checks": ["Plane-wave PAW DFT, with waves that fade out about a cutoff of 510 eV and end at 561, the one k-point (¼, ¼, ¼) and 0.01 eV of Gaussian smearing. The meta-GGA r²SCAN and the screened hybrid HSE06 each relaxed all the atoms, at a fixed lattice. The learned potential PET-MAD proposed the forms. Each defect is in its lowest held charge, and a group such as OH is whole unless a note says otherwise. A layer's band edges are calculated apart, in the same functional on a k-mesh, and lined up by the potential at its inner atoms. They are the bulk material's, and lack a thin layer's confinement, though a monolayer's are those of the lone sheet. A crystal's have r²SCAN's shift from spin–orbit coupling, which nothing else has, and a glass's lie in the tails of its bands. Against 10 measured activation energies of H₂'s reaction with dangling bonds and of the H's loss, with zero-point terms, HSE06 was 0.35 eV off on average (16% of their size). That missed our marks, but beat predicting no change between like cases. The others' mean misses were: HISS 0.36 eV (17%), r²SCAN 0.39 eV (18%). At the Si and Ge of a channel, its barriers counted from H₂ in the gas were on average 0.33 eV too low (21%), and its energies to free an H atom 0.48 eV too high (18%). Some of the measured barriers count from H₂ dissolved in the oxide, which could move that first error by 0.1 eV (6%) either way. Those are all in Si, SiGe, SiC or SiO₂, and no other material's, passivant's or step's energy was checked. r²SCAN's anharmonic X–H stretches were on average 2.6% from 12 measured ones, some of them on free surfaces. That failed our check, as it did no better between like cases than predicting no change. Against 10 measured levels of dangling bonds at Si and SiC under SiO₂, HSE06 was 0.58 eV off on average (28% of the gap). That failed our check, as it did no better between like cases than predicting no change. On Si its +1/0 levels were on average 0.31 eV too low (28%), and its 0/−1 levels 0.13 eV too high (12%). On SiC those of a C adatom over a second-layer C, which may not be the measured centre, were 2.01 eV too high (62%). Against 46 measured levels of main-group defects in bulk crystals, placed in the middle of such stacks' channels, HSE06 gave a value for 43, and was 0.13 eV off on average (7% of the gap). That missed our marks, but beat predicting no change between like cases. Against 24 measured levels of transition metals placed likewise, HSE06 was 0.18 eV off on average (13% of the gap). That passed our check. Against 9 measured levels in insulators, which are less surely assigned, HSE06 gave a value for 7, and was 0.54 eV off on average (8% of the insulator's calculated gap), mostly too low. That missed our marks, but beat predicting no change between like cases. Against 36 measured valence offsets at insulators, HSE06 was 0.73 eV off on average (36% of their size), mostly too low. That missed our marks, but beat predicting no change between like cases. HSE06's isotropic hyperfine couplings were a median of 22% from 9 measured ones. That missed our marks, but beat predicting no change between like cases. For Al₂O₃ on In-terminated InAs(001), the HSE06 barrier for holes from InAs into amorphous Al₂O₃, as a mean over its interfaces, is 0.59 eV (22%) under the median of 2 laboratories' measurements. For Al₂O₃ on In-terminated InAs(001), the HSE06 barrier for electrons from the valence edge of InAs into amorphous Al₂O₃, as a mean over its interfaces, is 0.10 eV (3%) under the median of 2 laboratories' measurements. "], "members": [{"member": "a dangling bond on In, backed by two As and one O, at H112, 0.5 Å into the InAs from interface 2, the lower cation-terminated (001) face of InAs under Al₂O₃", "note": "At mid-gap HSE06 has the charge +1 when bare, and 0 with the passivant. The stack was built round an H atom at this site, so a larger passivant may have less room than one that was there as the insulator grew. In HSE06 the passivant isn't only a cap, as it also bonds to other atoms: in charge 0, Al182. Such a charge's energies aren't those of one bond. Bare: In r²SCAN charge +1 lies 0.58 eV lower, by its relaxation alone, once the defect has moved to a site nearby, which isn't counted here.", "HSE06": -2.64, "HISS": -3.09, "r²SCAN": -2.8}, {"member": "a dangling bond on In, backed by two As and two O, at H100, 1.0 Å into the InAs from interface 1, the upper cation-terminated (001) face of InAs under Al₂O₃", "note": "At mid-gap HSE06 has the charge +1 when bare, and 0 with the passivant. The stack was built round an H atom at this site, so a larger passivant may have less room than one that was there as the insulator grew. In HSE06 the passivant isn't only a cap, as it also bonds to other atoms: in charge 0, Al200. Such a charge's energies aren't those of one bond.", "HISS": -1.69}]}]}